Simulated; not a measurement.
{"formula": "Ti2Au8Zn", "space_group": "C2/m", "property": "electric field gradients and quadrupole couplings", "method": {"name": "r²SCAN", "program": "dft", "known_error": "These runs use's own PAW data, which differ from the ground state's."}, "notes": ["The gradients are for atoms at rest. Vzz is the tensor's principal value of largest size. A coupling is the size of eQVzz/h, for the isotope's tabulated quadrupole moment Q (Stone, IAEA, INDC(NDS)-0833, 2021). A site's number counts its element's sites in the structure's order.", "Spin–orbit coupling is left out, which can move the gradients at and beside Au. In our tests it moved some heavy elements' by next to nothing, and Bi's in Bi₂Se₃ by over half."], "caution": "Some of these results are doubtful; see the notes after them.", "values": {"sites": {"Ti": {"Vzz_1e21_V_per_m2": 1.49, "asymmetry": 0.88, "isotope": "49Ti", "quadrupole_coupling_size_MHz": 8.93, "highest_NQR_line_MHz": 1.75}, "Au1": {"Vzz_1e21_V_per_m2": 14.9, "asymmetry": 0.33, "Vzz_axis": "towards a neighbouring Ti", "isotope": "197Au", "quadrupole_coupling_size_MHz": 198, "highest_NQR_line_MHz": 101}, "Au2": {"Vzz_1e21_V_per_m2": 12.8, "asymmetry": 0.55, "Vzz_axis": "at 83° to its shortest bond (to Zn)", "isotope": "197Au", "quadrupole_coupling_size_MHz": 170, "highest_NQR_line_MHz": 88.9}, "Au3": {"Vzz_1e21_V_per_m2": -8.11, "asymmetry": 0.66, "Vzz_axis": "at 24° to its shortest bond (to Au)", "isotope": "197Au", "quadrupole_coupling_size_MHz": 107, "highest_NQR_line_MHz": 57.4}, "Au4": {"Vzz_1e21_V_per_m2": 3.91, "asymmetry": 0.96, "Vzz_axis": "at 19° to its shortest bond (to Ti)", "isotope": "197Au", "quadrupole_coupling_size_MHz": 51.7, "highest_NQR_line_MHz": 29.6}, "Zn": {"Vzz_1e21_V_per_m2": 4.59, "asymmetry": 0.4, "isotope": "67Zn", "quadrupole_coupling_size_MHz": 13.6, "highest_NQR_line_MHz": 3.95}}}, "structure": {"cell": {"a": 13.705, "b": 4.553, "c": 6.844, "beta": 118.23}, "sites": [["Ti", "4i", 0.2906, 0, 0.3441], ["Au", "4i", 0.1157, 0, 0.4314], ["Au", "4i", 0.167, 0, 0.894], ["Au", "4i", 0.3447, 0, 0.8029], ["Au", "4i", 0.4737, 0, 0.2777], ["Zn", "2a", 0, 0, 0]], "relaxed_in": "r²SCAN", "starting_structure": "a calculated one from the Alexandria database"}, "ground_state": {"method": "r²SCAN", "program": "dft", "energy_above_hull_meV_per_atom": 59, "magnetic_order": "none"}, "notes_on_the_results": {"notes": ["By Löwdin's projections in the DFT code, Au1's d orbitals hold 9.64 electrons, and dxy + dx²−y² − (dxz + dyz)/2 − dz² is −0.03, with z along the axis of Vzz; Au2's d orbitals hold 9.69 electrons, and dxy + dx²−y² − (dxz + dyz)/2 − dz² is +0.03, with z along the axis of Vzz; Au3's d orbitals hold 9.69 electrons, and dxy + dx²−y² − (dxz + dyz)/2 − dz² is 0.00, with z along the axis of Vzz. These counts move charge from anions to cations, so they compare only between sites with like neighbours, and to about 0.03 electron. A positive imbalance makes Vzz more positive, but uneven p orbitals, which aren't counted, often outweigh it.", "The gradient at Au1, Au2, Au3 and Au4 is less sure than the known error says. Those of linear gold(I) were 11 to 38% too small, and those of square-planar gold(III) up to 1.9 mm/s off, most of all where the measured one is near zero.", "At Ti and Zn, a coarser mesh of k-points may change the gradient by up to a quarter, or by 0.04 × 10²¹ V/m² where it is small.", "Where the asymmetry is near 1, Vzz's sign and axis say little.", "The remaining notes are on the crystal's structure and ground state.", "Started from a learned potential's guess instead, DFT relaxes the crystal into another form, with space group C2/m and 16.93 Å³ per atom, which is 9 meV per atom lower, and which the energy above the hull doesn't count."]}, "run_times": {"this_property": ["r²SCAN single point with electric field gradients (11 atoms, 1,080 k-points): 38 s on 16 vCPUs (Intel Xeon).", "r²SCAN single point with electric field gradients on a coarser k-mesh as a check (11 atoms, 480 k-points): 75 s on 4 vCPUs (Intel Xeon).", "r²SCAN single point (11 atoms, 480 k-points): 33 s on 16 vCPUs (Intel Xeon).", "Together these used 24 vCPU-minutes."]}}